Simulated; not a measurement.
{"formula": "LiCuVO4", "space_group": "Imma", "property": "relaxed structure and ground state", "method": {"name": "r²SCAN+D4", "program": "dft", "in_general": "The crystal is relaxed with density functional theory in a plane-wave PAW code, using r²SCAN+D4, with spin. That is r²SCAN, a meta-GGA functional, with the D4 correction for dispersion forces. DFT starts from a learned potential's guess (PET-MAD or PET-OMat) where that lies near the starting structure, and from the starting structure too where the guess goes far. A few collinear magnetic orders are tried wherever a moment survives, and the relaxation keeps the starting symmetry unless such an order lowers it. All this is at 0 K, for perfectly ordered crystals, without zero-point energy, spin–orbit coupling or a Hubbard U. D4 adds an attraction between pairs of atoms, whose strength goes by their elements, their numbers of neighbours and their estimated charges, and a term for triples. For many elements the pairs' strength can change abruptly with the number of neighbours, which put steps of up to 40 meV per atom in the energies of their measured crystals as we scaled the cells. Such steps turned up with Be, Na, Mg, K, Ca, Cr, Mn, Fe, Co, Ni, Rb, Sr, Tc, Ru, Pd, In, Sn, Cs, Ba, Eu, Re, Os, Tl and Pb, though seldom with some of them. Smaller ones, of up to about 7 meV per atom, also turned up with some of the other elements, most often Mo and W."}, "structure": {"cell": {"a": 5.63, "b": 5.728, "c": 8.695}, "sites": [["Li", "4c", 0.25, 0.25, 0.25], ["Cu", "4a", 0, 0, 0], ["V", "4e", 0, 0.25, 0.6164], ["O", "8h", 0, 0.0133, 0.7277], ["O", "8i", 0.2368, 0.25, -0.0002]], "relaxed_in": "r²SCAN+D4", "starting_structure": "a measured one from the Crystallography Open Database", "before_relaxation": {"space_group": "Imma", "cell": {"a": 5.662, "b": 5.809, "c": 8.758}, "sites": [["Li", "4c", 0.25, 0.25, 0.25], ["Cu", "4a", 0, 0, 0], ["V", "4e", 0, 0.25, 0.614], ["O", "8h", 0, 0.0164, 0.7252], ["O", "8i", 0.2352, 0.25, 0.0007]]}}, "values": {"volume_Å3_per_atom": 10.02, "density_g_per_cm3": 4.39, "formation_energy_eV_per_atom": -2.06, "band_gap_eV": 1.03, "least_direct_gap_eV": 1.04, "magnetic_order": "antiferromagnetic", "net_spin_moment_μB_per_formula_unit": 0.0, "largest_atomic_spin_moment_μB": 0.67}, "measured": ["Measured at an unlisted temperature: a = 5.662 Å, b = 5.809 Å and c = 8.758 Å (Acta Crystallographica C 45, 1205, 1989; COD 1000251). The relaxed volume is 2.7% smaller. In the measured cell, the relaxed fractional coordinates put every atom within 0.03 Å of its measured place."], "notes_on_the_results": {"notes": ["Relaxed LiCuVO₄: space group Imma, 14 atoms in the primitive cell, 10.02 Å³ per atom, 4.39 g/cm³", "Neighbours: Li has 6 O (4 at 2.07 and 2 at 2.18 Å) [LiO₆ octahedron, angles 86 to 94°]. Cu has 6 O (4 at 1.96 and 2 at 2.37 Å) [CuO₆ octahedron, uneven bonds, angles 86 to 94°]. V has 4 O (2 at 1.67 and 2 at 1.79 Å) [VO₄ tetrahedron]. O1 has 1 V at 1.67 Å, 2 Li at 2.07 Å and 1 Cu at 2.37 Å. O2 has 1 V at 1.79 Å, 2 Cu at 1.96 Å and 1 Li at 2.18 Å. The shortest Li–Li distance is 2.82 Å, Cu–Cu 2.86 Å, Li–Cu 2.96 Å, Cu–V 3.32 Å, Li–V 3.40 Å and V–V 3.51 Å.", "Formation energy: −2.060 eV per atom, from bcc Li (space group Im-3m), fcc Cu (space group Fm-3m), bcc V (space group Im-3m) and O₂ molecules.", "Magnetism: antiferromagnetic, with no net moment. Spins are opposed in half of the Cu–Cu pairs at 2.86 Å. The spins form (011) layers 2.4 Å apart, two up and two down. The moments within atomic spheres, whose radii are about 0.4 of each atom's shortest bond and so grow with it, are Cu ±0.67; O2 ±0.12 and 0.00 μB.", "This is the lowest state found from nine collinear starts. On the structure relaxed from parallel spins, rougher runs with fewer k-points give the states these energies in meV per Cu, by the share of Cu–Cu pairs that are opposed: this order (half at 2.86 Å, half at 5.18 Å and none at 5.63 Å), −3.4; half at 2.86 Å, half at 5.18 Å and all at 5.63 Å, −3.2; parallel, 0; none at 2.86 Å, half at 5.18 Å and all at 5.63 Å, +0.2; all at 2.86 Å, half at 5.18 Å and all at 5.63 Å, +8.5. With the full k-points, and relaxed only where that promised a gain, this state lies 3.4 meV per Cu below parallel spins. Relaxing this order promised next to no gain, so its structure is the one to which the parallel start relaxed. The list leaves out further states, from +0.6 up.", "Band gap (r²SCAN+D4): 1.03 eV, indirect. The least direct gap is 1.04 eV. That is in the zone of the magnetic cell, which is twice as large as the crystal's primitive cell and folds its bands."]}, "run_times": {"this_calculation": ["r²SCAN+D4 single point, 8 runs: from 8 s (14 atoms, 72 k-points, light settings) to 18 s (28 atoms, 36 k-points, spin-polarised, light settings) on 4 vCPUs (AMD EPYC), summing to 1.7 min.", "r²SCAN+D4 single point, 9 runs (spin-polarised): from 7 s (14 atoms, 384 k-points) to 32 s (28 atoms, 64 k-points, light settings) on 16 vCPUs, summing to 2.3 min.", "r²SCAN+D4 relaxation (14 atoms, 5×5×5 k-mesh, spin-polarised, 8 steps): 18 s on 16 vCPUs (Intel Xeon).", "r²SCAN+D4 single point with band energies, 2 runs (28 atoms, 192 k-points, spin-polarised): 32 s (bands at 25 k-points) and 37 s (bands at 80 k-points) on 16 vCPUs (AMD EPYC).", "Together these used 66 vCPU-minutes."]}}